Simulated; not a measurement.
{"formula": "La3Ni4Ga7", "space_group": "C2/m", "property": "relaxed structure and formation energy", "method": {"name": "r²SCAN", "program": "dft", "known_error": "On alloys and other crystals with few anions or none in our tests, it missed measured formation enthalpies by 0.05 eV per atom and volumes by 1.5% on average. Its competing phases and elements may have used any of our builds. Put on one zero, their energies agreed within 0.13 meV per atom in nine of ten, but about one magnetic run in fifty ended in another state."}, "notes": ["The hull is built from a list of measured and predicted phases of these elements, in the same method. Most of those were relaxed by a learned potential and then loosely by DFT, which in a few left the potential's cell as it was.", "In our tests the cohesive energies of 22 transition metals missed by 0.4 eV per atom on average, and a compound carries its elements' errors in proportion.", "The states at the Fermi level are averaged over about 0.1 eV.", "A label such as La1 counts that element's sites, in the structure's order.", "The formation energy is relative to double hcp La, ferromagnetic fcc Ni and α-Ga.", "Our list of phases has no other structure of this formula, so none was compared."], "values": {"formation_energy_eV_per_atom": -0.558, "energy_above_hull_meV_per_atom": 89, "cohesive_energy_eV_per_atom": 4.15, "band_gap_eV": 0.0, "states_at_fermi_level_per_eV_per_atom": 0.55, "unenhanced_sommerfeld_coefficient_mJ_per_K2_per_mol_of_atoms": 1.31, "density_g_per_cm3": 7.44, "volume_Å3_per_atom": 18.16, "magnetic_order": "none", "dimensions_of_bonding": 3, "is_polar": false, "nearest_neighbours_Å": {"Ni–Ga": 2.4, "La–Ni": 2.8}, "neighbours": {"La1": "6 Ni (2 at 2.80 and 4 at 3.26 Å, the nearest two 180° apart) and 10 Ga (4 at 3.25, 2 at 3.28 and 4 at 3.34 Å)", "La2": "6 Ni at 3.04 to 3.56 Å and 10 Ga at 3.07 to 3.31 Å", "Ni1": "6 Ga (5 at 2.52 to 2.66 and 1 at 3.08 Å) and 4 La (1 at 2.80, 2 at 3.04 and 1 at 3.47 Å)", "Ni2": "5 Ga at 2.40 to 2.50 Å and 4 La (2 at 3.18 and 2 at 3.26 Å)", "Ga1": "2 Ni at 2.62 Å (180° apart), 6 Ga (4 at 2.90 and 2 at 2.99 Å) and 4 La at 3.31 Å [distorted cuboctahedron]", "Ga2": "3 Ni (2 at 2.44 and 1 at 2.50 Å), 5 Ga (2 at 2.94, 1 at 2.99 and 2 at 3.12 Å) and 4 La (2 at 3.17, 1 at 3.20 and 1 at 3.28 Å)", "Ga3": "4 Ni (1 at 2.47, 2 at 2.52 and 1 at 3.08 Å), 1 Ga at 2.66 Å and 5 La (2 at 3.07, 1 at 3.11 and 2 at 3.25 Å)", "Ga4": "3 Ni (1 at 2.40 and 2 at 2.66 Å), 5 Ga (1 at 2.66, 2 at 2.90 and 2 at 2.94 Å) and 4 La (1 at 3.16, 1 at 3.27 and 2 at 3.34 Å)"}, "shortest_distances_of_other_pairs_Å": {"Ni–Ni": 3.84}, "lowest_mixture_of_other_formulas": [{"formula": "LaNiGa2", "space_group": "Cmmm", "share_of_atoms": 0.571, "formation_energy_eV_per_atom": -0.672, "structure_is_from": "the Materials Project"}, {"formula": "LaNi2Ga3", "space_group": "Cmcm", "share_of_atoms": 0.429, "formation_energy_eV_per_atom": -0.612, "structure_is_by_analogy": true}], "energy_above_that_mixture_meV_per_atom": 89}, "structure": {"cell": {"a": 15.829, "b": 4.242, "c": 9.092, "beta": 123.6}, "sites": [["La", "2a", 0, 0, 0], ["La", "4i", 0.3087, 0, 0.2878], ["Ni", "4i", 0.1115, 0, 0.8458], ["Ni", "4i", 0.3386, 0, 0.7057], ["Ga", "2c", 0, 0, 0.5], ["Ga", "4i", 0.1637, 0, 0.4299], ["Ga", "4i", 0.3368, 0, 0.9752], ["Ga", "4i", 0.4905, 0, 0.7076]], "relaxed_in": "r²SCAN", "before_relaxation": {"source": "a guess, made by putting other elements into a known structure and scaling its cell", "space_group": "C2/m", "cell": {"a": 15.717, "b": 4.212, "c": 9.579, "beta": 123.66}, "sites": [["La", "2a", 0, 0, 0], ["La", "4i", 0.308, 0, 0.2982], ["Ni", "4i", 0.1179, 0, 0.8414], ["Ni", "4i", 0.3381, 0, 0.7296], ["Ga", "2c", 0, 0, 0.5], ["Ga", "4i", 0.1627, 0, 0.4307], ["Ga", "4i", 0.3182, 0, 0.973], ["Ga", "4i", 0.4934, 0, 0.7116]]}}, "notes_on_the_results": {"notes": ["DFT reaches this structure both by itself and after a learned potential has taken the relaxation's first steps. No distortion of lower symmetry was looked for, except any that an order of spins or orbitals brings, so the crystal may be unstable against one.", "No lower state came from starting with parallel or opposed spins."]}, "run_times": {"relaxation_and_ground_state": ["The learned potential PET-OMat, first guess at the structure, which DFT may not use (14 atoms): 10 s on 4 vCPUs (AMD EPYC).", "r²SCAN single point, 5 runs (14 atoms): from 10 s (144 k-points, light settings) to 54 s (48 k-points, spin-polarised) on 4 vCPUs, summing to 2.8 min.", "r²SCAN single point, 9 runs: from 13 s (14 atoms, 135 k-points, spin-polarised, light settings) to 44 s (14 atoms, 400 k-points) on 16 vCPUs (Intel Xeon), summing to 3.9 min.", "r²SCAN relaxation, 2 runs (14 atoms, 7 steps): 16 s (60 k-points) and 24 s (144 k-points) on 16 vCPUs (Intel Xeon).", "r²SCAN single point with band energies (14 atoms, 189 k-points, bands at 270 k-points): 51 s on 16 vCPUs (Intel Xeon).", "Together these used 98 vCPU-minutes."]}}